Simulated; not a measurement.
{"formula": "TiCo4Al3", "space_group": "I4/mmm", "property": "electric field gradients and quadrupole couplings", "method": {"name": "r²SCAN", "program": "dft", "known_error": "In our tests on 74 crystals, none a known magnet or with a U, 83 quadrupole couplings lay typically 10% from the measured ones, but small ones can be far off, and in four salts with nearly degenerate d orbitals Fe's Mössbauer splittings were mostly 1.6 to 3 times too large."}, "notes": ["The gradients are for atoms at rest. Vzz is the tensor's principal value of largest size. A coupling is the size of eQVzz/h, for the isotope's tabulated quadrupole moment Q (Stone, IAEA, INDC(NDS)-0833, 2021). A site's number counts its element's sites in the structure's order.", "The gradients are those of the magnetic state, whose order, uneven filling of the orbitals or slight distortion can give a site a gradient or an asymmetry that the structure's symmetry forbids. Where it makes a site's atoms differ, the largest is given. An NQR line leaves out the hyperfine field of that order, which would split it.", "The remaining notes are on the crystal's structure and ground state.", "r²SCAN puts the magnetic metals Cr, Fe and Co too low in energy beside many of their compounds, so one that has been made can seem unstable, most of all where that element is among its competing phases.", "r²SCAN can give a metal moments that are too large, or that the real one lacks, and can choose the wrong order."], "caution": "Some of these results are doubtful; see the notes after them.", "structure": {"cell": {"a": 4.096, "c": 11.3}, "sites": [["Ti", "2a", 0, 0, 0], ["Co", "8g", 0, 0.5, 0.1262], ["Al", "2b", 0, 0, 0.5], ["Al", "4e", 0, 0, 0.2518]], "relaxed_in": "r²SCAN", "starting_structure": "a calculated one from the Alexandria database"}, "values": {"sites": {"Ti": {"Vzz_1e21_V_per_m2": 0.21, "asymmetry": 0.0, "isotope": "49Ti", "quadrupole_coupling_size_MHz": 1.23, "highest_NQR_line_MHz": 0.264}, "Co": {"Vzz_1e21_V_per_m2": 1.95, "asymmetry": 0.01, "isotope": "59Co", "quadrupole_coupling_size_MHz": 19.8, "highest_NQR_line_MHz": 4.24}, "Al1": {"Vzz_1e21_V_per_m2": 1.19, "asymmetry": 0.0, "Vzz_axis": "along c", "isotope": "27Al", "quadrupole_coupling_size_MHz": 4.22, "highest_NQR_line_MHz": 1.27}, "Al2": {"Vzz_1e21_V_per_m2": -0.44, "asymmetry": 0.0, "Vzz_axis": "along c", "isotope": "27Al", "quadrupole_coupling_size_MHz": 1.54, "highest_NQR_line_MHz": 0.463}}}, "ground_state": {"method": "r²SCAN", "program": "dft", "energy_above_hull_meV_per_atom": 14, "magnetic_order": "antiferromagnetic"}, "notes_on_the_results": {"notes": ["By Löwdin's projections, Al1's p orbital along the axis of Vzz holds 0.77 electrons, and the two across it 0.93 each on average; Al2's p orbital along the axis of Vzz holds 0.88 electrons, and the two across it 0.82 each on average. These counts move charge from anions to cations, so they compare only between sites with like neighbours, and to about 0.03 electron. In our tests an imbalance of under 0.2 electron followed the gradient poorly.", "At Ti and Co, a coarser mesh of k-points may change the gradient by up to a quarter, or by 0.04 × 10²¹ V/m² where it is small."]}, "run_times": {"this_property": ["r²SCAN single point with electric field gradients, 2 runs (8 atoms, spin-polarised): 45 s (1,944 k-points) and 90 s (4,000 k-points) on 16 vCPUs (AMD EPYC).", "r²SCAN single point (8 atoms, 864 k-points, spin-polarised): 99 s on 4 vCPUs (AMD EPYC).", "Together these used 43 vCPU-minutes."]}}